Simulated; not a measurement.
{"formula": "Nb4FeGe", "space_group": "P4/mcc", "property": "magnetocrystalline anisotropy and orbital moments", "method": {"name": "r²SCAN with spin–orbit coupling, in the projected form, by second variation, summed by tetrahedra", "program": "dft", "known_error": "On 20 ferromagnetic metals in our tests, given their measured structures and orders, it had the measured easy direction for 16 and the anisotropy constant within a factor of two for 10, but another order can reverse its sign. r²SCAN has no unique form for spins that can tilt. On 60 random magnets with small cells, in the DFT code but with smearing, older PAW data and coarser k-meshes, the spin–orbit part in its multicollinear form, which we trust less, differed from the projected form's by a median of 21%, and had the other sign for 6. In the projected form, second variation came within 10% of self-consistent runs for 56 of the 58 of those that had both."}, "notes": ["The anisotropy is for 0 K, and includes the dipolar energy. We haven't tested the orbital moments against measurements.", "The remaining notes are on the crystal's structure and ground state.", "r²SCAN puts the magnetic metals Cr, Fe and Co too low in energy beside many of their compounds, so one that has been made can seem unstable, most of all where that element is among its competing phases.", "r²SCAN can give a metal moments that are too large, or that the real one lacks, and can choose the wrong order."], "caution": "Some of these results are doubtful; see the notes after them.", "values": {"anisotropy_constant_MJ_per_m3": 0.11, "anisotropy_energy_meV_per_magnetic_atom": 0.067, "easy_axis": "c", "hard_axis": "a", "direction_is_clear_of_the_k_point_error": true, "orbital_moments_μB": {"spins along c": {"Nb": -0.005, "Fe": 0.065}, "spins along b": {"Nb": 0.0, "Fe": 0.046}}}, "structure": {"cell": {"a": 6.274, "c": 5.044}, "sites": [["Nb", "8m", 0.1486, 0.3326, 0], ["Fe", "2a", 0, 0, 0.25], ["Ge", "2c", 0.5, 0.5, 0.25]], "relaxed_in": "r²SCAN", "starting_structure": "a calculated one, made by putting other elements into a structure from the Materials Project or the Crystallography Open Database and relaxing it with the learned potential PET-OMat"}, "ground_state": {"method": "r²SCAN", "program": "dft", "energy_above_hull_meV_per_atom": 91, "magnetic_order": "antiferromagnetic"}, "notes_on_the_results": {"notes": ["In the calculated order, spins are parallel out to 5.04 Å, and opposed in half of the Fe–Fe pairs at 6.27 Å and in half at 6.76 Å. The real crystal's pattern can be another.", "Spin–orbit coupling is added to the collinear state by second variation. In r²SCAN the spin moments within atomic spheres are Nb ±0.07 and ±0.01; Fe ±1.73 μB.", "The easiest direction is c. Spins along b cost 0.067 meV per magnetic atom more, and along a, the hardest, 0.110. The barrier between the first two is K = 0.108 MJ/m³, to within about 0.042 from the k-points and how they are summed. The order has less symmetry than the crystal, and this is for the domain whose spins are reversed by the shortest step along b and kept by that along a.", "In meV per magnetic atom, the energy along b less that along c is made of −0.0045 from spin–orbit coupling in second variation with smearing, +0.0378 from removing the smearing and +0.0337 from the dipolar fields between the atoms (without a sample's shape). Half the change in each element's spin–orbit energy is Nb +0.0930, Fe −0.1098, Ge +0.0007. That splits what two elements cause together equally between them, and would add up to the first part if second order were exact. The shares leave out what removing the smearing adds, so they are at best a rough guide to which element causes the anisotropy.", "Orbital moments are means over a site's atoms, projected on orthogonalised (Löwdin) atomic orbitals, in second variation, and positive where parallel to the atom's spin.", "The elements' parts nearly cancel, so second variation may be far off a self-consistent result.", "The dipolar part is summed over the spin density of the run without spin–orbit coupling. It leaves out each atom's field on itself, taking an atom to be all the points that lie nearest to it. With touching spheres as the atoms, it would be +0.0333 meV per magnetic atom, in place of +0.0337.", "In its projected form, r²SCAN sees the spin density only along the direction that is being tested, so a tilt of the spins away from that direction has no exchange field.", "The finest k-mesh has 768 points. The directions' energies are summed on it by tetrahedra, which have no smearing but converge more slowly with the k-mesh. The density, the spin and orbital moments and the elements' shares have a Gaussian smearing of 0.1 eV. The PAW data and the cutoff, of 561 eV, are the defaults of the DFT code."]}, "run_times": {"this_property": ["r²SCAN single point (24 atoms, 96 k-points, spin-polarised): 73 s on 8 vCPUs (Intel Xeon).", "NumPy and SciPy, dipolar sum over the spin density: 14 s on 8 vCPUs (Intel Xeon).", "r²SCAN single point with force-theorem magnetic anisotropy, continued from the converged state (24 atoms, 96 k-points, 768-point k-mesh for the non-self-consistent bands, spin-polarised): 11 min on 8 vCPUs (Intel Xeon).", "Together these used 1.7 vCPU-hours."]}}